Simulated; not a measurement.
{"formula": "Y2Ge2O7", "space_group": "P4_32_12", "property": "Bader charges", "method": {"name": "r²SCAN, with Bader's analysis of the density", "program": "our DFT code", "known_error": "In our tests on over 100 crystals, our DFT code's and VASP's mean charges of an element differed by 0.01 e in the median, and by about 0.3 e at most, in perchlorates, where our DFT code's match a calculation with all the electrons."}, "notes": ["Sites are numbered by element in the order of the structure's list, and are given only where an element's atoms differ by 0.05 e or more.", "A Bader charge is not an oxidation state: in a salt it's usually smaller, and in an alloy it also counts how the atoms share the space.", "Our own script averages the atoms' charges, and gives any maximum of the density on a bond between two like atoms of a non-metal or metalloid to those atoms.", "The remaining notes are on the crystal's structure and ground state.", "A real form can lie above another if it is made at high pressure or temperature. DFT can also misrank two forms, as r²SCAN puts rutile above anatase, and hcp Co above bcc.", "The gap in r²SCAN is typically 20 to 30% too narrow, by our tests."], "structure": {"cell": {"a": 6.814, "c": 12.412}, "sites": [["Y", "8b", 0.1244, 0.3528, 0.385], ["Ge", "8b", 0.0994, 0.1525, 0.8696], ["O", "4a", 0.1959, 0.1959, 0], ["O", "8b", 0.0313, 0.0771, 0.6264], ["O", "8b", 0.0626, 0.6619, 0.3214], ["O", "8b", 0.1431, 0.3152, 0.205]], "relaxed_in": "r²SCAN", "starting_structure": "a measured one from the Crystallography Open Database"}, "values": {"mean_charges_e": {"Y": 2.3, "Ge": 2.48, "O": -1.36}, "charges_of_unlike_sites_e": {"O1": -1.32, "O2": -1.36, "O3": -1.39, "O4": -1.36}, "mean_basin_volumes_Å3": {"Y": 12.3, "Ge": 7.9, "O": 14.8}}, "ground_state": {"method": "r²SCAN", "program": "our DFT code", "energy_above_hull_meV_per_atom": 8, "magnetic_order": "none"}, "notes_on_the_results": {"notes": ["The remaining notes are on the crystal's structure and ground state.", "The crystal lies 8 meV per atom above another structure of this formula, one from the Materials Project in space group Fd-3m."]}, "run_times": {"this_property": ["Our DFT code, r²SCAN single point with Bader charges (44 atoms, 64 k-points): 49 s on 16 vCPUs (Intel Xeon)."]}}